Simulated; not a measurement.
{"formula": "K6WP4", "space_group": "P6_3mc", "property": "refractive index and optical absorption", "method": {"name": "r²SCAN+rVV10 by independent particles, moved to HSE06's gap, without excitons, local fields, phonons or spin–orbit coupling", "program": "dft", "known_error": "In our tests on 54 crystals with direct gaps over 1.2 eV, it missed the refractive index measured below the gap by 3% on average, while Abbe numbers were about a quarter too high, and absorption near the edge was often only half the measured."}, "notes": ["If p, d or f levels of W form a band edge, spin–orbit coupling mixes them, which can brighten a weak or forbidden transition, though not one that parity forbids.", "The onsets share the error of HSE06's gap. In our tests on 150 semiconductors to which it gave 1 to 4 eV, HSE06 missed the measured gap by 0.3 eV on average, and was up to about 1 eV too narrow in ionic ones.", "The remaining notes are on the crystal's structure and ground state.", "The gap in r²SCAN+rVV10 is typically 20 to 30% too narrow, by our tests."], "structure": {"cell": {"a": 9.984, "c": 7.904}, "sites": [["K", "6c", 0.1459, 0.8541, 0], ["K", "6c", 0.468, 0.532, 0.3154], ["W", "2b", "1/3", "2/3", 0.7069], ["P", "2b", "1/3", "2/3", 0.9982], ["P", "6c", 0.2058, 0.7942, 0.6139]], "relaxed_in": "r²SCAN+rVV10", "starting_structure": "a calculated one from the Alexandria database"}, "values": {"refractive_index_at_long_wavelengths": 2.41, "electronic_permittivity": 5.79, "refractive_index_at_589_nm": 3.11, "refractive_index_at_589_nm_by_polarisation": {"across c": 3.17, "along c": 2.98}, "birefringence_at_long_wavelengths": 0.046, "birefringence_at_589_nm": 0.189, "abbe_number": null, "onset_of_direct_absorption_at_1_per_μm_eV": 1.81, "onset_above_band_gap_eV": 0.17, "onset_of_direct_absorption_at_10_per_μm_eV": 2.27, "direct_absorption_at_589_nm_per_μm": 7.2, "efficiency_of_an_ideal_solar_cell_0.5_μm_thick_by_direct_absorption_percent": 24.4}, "ground_state": {"method": "r²SCAN+rVV10", "program": "dft", "energy_above_hull_meV_per_atom": 0, "magnetic_order": "none"}, "notes_on_the_results": {"notes": ["Every transition is moved up by 0.47 eV, which makes the least direct gap 1.71 eV, as in HSE06. The band gap in HSE06 is 1.63 eV, and without phonons nothing is absorbed between the two.", "The transition across r²SCAN+rVV10's least direct gap, at K, is forbidden or nearly so: its Kane energy 2|p|²/m is under 0.01 eV. The first transition at that point whose mean Kane energy is 1 eV or more lies 1.44 eV higher.", "The polarisations' onsets lie close together: their spread, from where one reaches 1 per μm to where all do, is 0.01 eV.", "Up to 9 eV, the mean ε₂, smoothed by 0.1 eV, has peaks of 9.4 at 2.5 eV, 5.4 at 3.5 eV, 5.3 at 4.6 eV and 5.9 at 6.0 eV.", "Light of 589 nm lies above the direct gap, so the index there is the real part of a complex one, which we haven't tested and which can change fast with the wavelength. The mean index doesn't rise from 656 nm to 486, where it is 3.03 and 2.59, so it has no Abbe number.", "Sunlight (AM1.5G) offers 24.5 mA/cm² above the band gap of 1.63 eV, of which a film 500 nm thick on a mirror, with no reflection at its front, absorbs 20.0 by direct transitions. With only the radiative loss of a perfect absorber with that gap, a film's efficiency would be 24.4%."]}, "run_times": {"this_property": ["HSE06 single point with band energies (22 atoms, 36 k-points, bands at 2 k-points): 65 s on 32 vCPUs (Intel Xeon).", "r²SCAN+rVV10 single point with independent-particle optics (22 atoms, 36 k-points, 217 bands, k·p interpolation between the k-points): 2.2 min on 4 vCPUs (Intel Xeon).", "r²SCAN+rVV10 single point with independent-particle optics (22 atoms, 36 k-points, 1 k-point for the optics, 46 empty bands): 98 s on 4 vCPUs (Intel Xeon).", "Together these used 50 vCPU-minutes."]}}